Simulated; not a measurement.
{"formula": "Ir5CuZn6", "space_group": "Cmmm", "property": "Bader charges", "method": {"name": "r²SCAN, with Bader's analysis of the density", "program": "our DFT code", "known_error": "In our tests on over 100 crystals, our DFT code's and VASP's mean charges of an element differed by 0.01 e in the median, and by about 0.3 e at most, in perchlorates, where our DFT code's match a calculation with all the electrons."}, "notes": ["Sites are numbered by element in the order of the structure's list, and are given only where an element's atoms differ by 0.05 e or more.", "A Bader charge is not an oxidation state: in a salt it's usually smaller, and in an alloy it also counts how the atoms share the space.", "Our own script averages the atoms' charges, and gives any maximum of the density on a bond between two like atoms of a non-metal or metalloid to those atoms.", "Electrons between the atoms, as in an electride, count as an atom's unless the density has a maximum there.", "The values leave out spin–orbit coupling."], "structure": {"cell": {"a": 4.206, "b": 12.619, "c": 6.052}, "sites": [["Ir", "2a", 0, 0, 0], ["Ir", "4i", 0, 0.3358, 0], ["Ir", "4j", 0, 0.3352, 0.5], ["Cu", "2d", 0, 0, 0.5], ["Zn", "4l", 0, 0.5, 0.2534], ["Zn", "8n", 0, 0.1665, 0.2499]], "relaxed_in": "r²SCAN", "starting_structure": "a calculated one from the Alexandria database"}, "values": {"mean_charges_e": {"Ir": -0.7, "Cu": 0.12, "Zn": 0.56}, "charges_of_unlike_sites_e": {"Ir1": -0.72, "Ir2": -0.64, "Ir3": -0.74}, "mean_basin_volumes_Å3": {"Ir": 17.9, "Cu": 11.8, "Zn": 9.9}}, "ground_state": {"method": "r²SCAN", "program": "our DFT code", "energy_above_hull_meV_per_atom": 40, "magnetic_order": "none"}, "run_times": {"this_property": ["Our DFT code, r²SCAN single point with Bader charges (12 atoms, 540 k-points): 85 s on 4 vCPUs (Intel Xeon)."]}}